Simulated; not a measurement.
{"material": "amorphous Si₆₀C₄₀ at 2.644 g/cm³", "nominal_atomic_percent": {"C": 40.0, "Si": 60.0}, "how_its_cells_were_made": "Learned potentials (NEPs) cooled 6 melts of about 100 atoms (starting temperature 3400 to 3800 K) at 30 to 510 K/ps, at the stated density. Of several coolings of each, the amorphous one of lowest energy was annealed by the learned potential PET-MAD. The amorphous ones were 5 from the NEP fitted to PBEsol. VASP, in r²SCAN+rVV10 without spin, then relaxed each glass's atoms at 0 K. Springs hindered gas molecules from forming while it was hot. The density is an input. So fast a quench leaves far more dangling bonds than a real film has, and the composition may really crystallise or unmix.", "remarks": ["Some of these results are doubtful; see the notes after them."], "cells": 5, "density": {"method": "It's an input.", "g_per_cm3": 2.64}, "pressure": {"method": "The static pressure at that density, in r²SCAN+rVV10 by our DFT code.", "known_error": "It was within 1.5 GPa of VASP's in 19 films. It depends on the quench, and isn't a prediction of a deposited film's stress.", "gpa": -6.7}, "thermal_conductivity": {"method": "Calculated by the harmonic theory of Allen and Feldman, in r²SCAN+rVV10 without spin, by our plane-wave PAW DFT code. That relaxed each cell's atoms again at its volume, to 0.003 eV/Å, and found its force constants by perturbation theory, at 500 eV and the k-point (¼, ¼, ¼). They were interpolated to 4×4×4 wavevectors, with the long-ranged forces of the Born charges. Those forces are left out in cells 2, 3, 4 and 5, where the filled and empty levels at that k-point, which may be a defect's, lie within 0.5 eV, and the levels there are smeared by 0.05 eV. A mode's diffusivity sums its couplings to the others by the heat flux, and we gave that sum's delta function a Gaussian's standard deviation of 1.4 to 1.5 meV, which is four spacings of the lower half of the modes. The modes have Bose–Einstein statistics, and the structure is frozen at every temperature. Anharmonicity, the long free paths of sound waves, any electrons' heat and a film's interfaces are left out.", "known_error": "It failed its check, and can read far too low. For 17 films of silicon nitride, silicon and carbon at room temperature, it gave a median 0.7 of the measured value, and 0.4 to 1.0 for eight in ten. It told them apart no better than one constant does. Hydrogenated silicon came out at a third of the measured value, and a bulk diamond-like carbon at under a tenth. Three carbon films read 0.8 to 1.5 at room temperature, and 0.4 to 0.9 at 100 K.", "numerical_tests": "In tests on ten networks' cells, more k-points moved the value at 300 K by 1% or less, and the Born charges' forces by up to 3%. Twice the atoms raised silicon's by 11%. VASP's force constants, with our own sum, agreed within about 1% in one cell.", "cautions": ["Some of these results are doubtful; see the notes after them."], "at_300_k_w_per_m_k": 1.08, "its_standard_error_over_the_cells": 0.03, "by_cell_at_300_k_w_per_m_k": {"1": 1.19, "2": 1.06, "3": 1.05, "4": 1.02, "5": 1.07}, "thermal_diffusivity_at_300_k_mm2_per_s": 0.543, "by_temperature_w_per_m_k": {"100 K": 0.48, "150 K": 0.731, "200 K": 0.897, "250 K": 1.0, "300 K": 1.08, "400 K": 1.16, "500 K": 1.21, "600 K": 1.24}, "notes_on_the_results": {"cautions": ["In cells 1 and 2, halving or doubling the Gaussian changes the value at 300 K by 11 to 12%.", "In every cell, halving or doubling the Gaussian changes the value at 100 K by 18 to 24%."]}}, "minimum_thermal_conductivity": {"method": "Cahill and Pohl's formula, for comparison, with the speeds of sound from Voigt's averages of VASP's r²SCAN+rVV10 elastic constants. For those a learned potential proposed how the ions follow a strain.", "known_error": "For 17 films, the value at 300 K was a median 0.75 of the measured one, and 0.55 to 1.5 for eight in ten. It told them apart no better than one constant does.", "longitudinal_and_transverse_speeds_km_per_s": [9.41, 5.94], "at_300_k_w_per_m_k": 1.5, "at_high_temperature_w_per_m_k": 2.1}, "thermodynamics": {"method": "Our harmonic sums over the same r²SCAN+rVV10 modes of our DFT code, at constant volume.", "known_error": "They weren't checked against measurements. They leave out anharmonicity, expansion, the glass transition and the configurational entropy.", "heat_capacity_j_per_g_k": {"100 K": 0.195, "150 K": 0.371, "200 K": 0.526, "250 K": 0.652, "300 K": 0.75, "400 K": 0.884, "500 K": 0.964, "600 K": 1.01}, "vibrational_entropy_at_300_k_j_per_k_and_mole_of_atoms": 12.7, "zero_point_energy_mev_per_atom": 89.6}, "vibrations": {"method": "Our sums over the same harmonic r²SCAN+rVV10 modes and Allen–Feldman diffusivities of our DFT code, with the cells pooled. A participation ratio is 1 where all atoms share a mode's energy equally.", "known_error": "They weren't checked against measurements. In four cells of various glasses, VASP's wavenumbers agreed within about 5 cm⁻¹ (root mean square). So small a cell describes the lowest band poorly, and overstates a localised mode's participation ratio.", "columns": ["per cent of the modes", "their mean diffusivity in mm²/s", "per cent of the conductivity at 300 K", "their mean participation ratio at Γ", "per cent of the infrared intensity at Γ, by the Born charges of cell 1"], "by_wavenumber_per_cm": {"0 to 100": [0.9, 3.868, 9.7, 0.08, 0.0], "100 to 200": [8.5, 1.063, 24.5, 0.31, 0.7], "200 to 300": [17.0, 0.664, 28.3, 0.42, 1.8], "300 to 400": [16.9, 0.576, 22.0, 0.42, 2.7], "400 to 500": [13.4, 0.381, 10.0, 0.38, 2.9], "500 to 600": [9.9, 0.152, 2.5, 0.25, 8.6], "600 to 700": [11.3, 0.082, 1.2, 0.14, 29.4], "700 to 800": [11.7, 0.094, 1.2, 0.15, 38.4], "800 to 900": [7.7, 0.074, 0.5, 0.11, 11.6], "900 to 1000": [2.2, 0.017, 0.0, 0.04, 3.8], "1000 to 1100": [0.3, 0.0, 0.0, 0.02, 0.0], "1400 to 1500": [0.1, 0.0, 0.0, 0.02, 0.0]}}, "notes_on_the_results": {"remarks": ["1 of the 6 melts ended with crystallites or stacked layers, and is left out."]}, "run_times": ["r²SCAN+rVV10 relaxation, perturbation theory with a field and Allen–Feldman sums in our DFT code (100 atoms): 557 s on 16 vCPUs (AMD EPYC).", "r²SCAN+rVV10 relaxation, perturbation theory and Allen–Feldman sums in our DFT code, 4 runs (100 atoms): 446 to 529 s each on 16 vCPUs (AMD EPYC)."]}